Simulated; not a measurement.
{"material": "amorphous Si₅₉B₂₉Al₇Ba₅ oxide", "family": "silicate glasses and oxynitrides", "design": {"base": "Si", "second": "B", "second_percent": 29, "third": "Al", "third_percent": 7, "fourth": "Ba", "fourth_percent": 5, "nitrogen": 0}, "nominal_atomic_percent": {"Al": 2.53, "B": 10.47, "Ba": 1.81, "O": 63.9, "Si": 21.3}, "method": "One cell of this glass, which learned potentials quenched from the melt and DFT then relaxed. One cell's values scatter about the glass's. Springs kept the hot anions from pairing. So fast a quench leaves more disorder than a real glass has, and the composition may really crystallise or unmix. VASP then calculated the cells in r²SCAN+rVV10 at one k-point, without spin. A learned potential proposes how the ions follow a strain or a field, and directions in which it slides are pinned. That can leave one cell's modulus a fifth too high. The moduli are Voigt's averages, an upper bound. Neighbours are counted within 1.32 times the cation's usual distance to its three nearest anions, and their means are over the cations. The mean bond length averages each kind of bond's median. The formation energy is from the elements' crystals and molecules, with no correction. The electrons' responses are plain r²SCAN's. The spectrum is of independent electrons on a finer mesh, with the empty bands raised by HSE06's shift. Tauc's line is fitted where α is 30,000 to 200,000 per cm, and no gap is given where it ends well below the cells' lowest transitions. The index is at 633 nm, from ε∞ in a finite field, with that spectrum's dispersion.", "check_against_measurements": {"summary": "Against measurements on dense films and bulk glasses of oxides and oxynitrides, this method's mean error, and its root-mean-square error in a change, were: density 1% low and 5% (45 cases); Young's modulus 18% low and 21% (29 cases); index 1% high and 3% (34 cases); dielectric constant κ 3% low and 37% (76 cases); Tauc gap 13% low and 23% (31 cases, and 1 with no value). Over amorphous materials of all sorts, they were 1% high and 2% for 50 bond lengths, and 1% high and 13% for 53 coordination numbers. No formation energy or thermal conductivity was compared.", "properties": {"density": {"bar": "met", "least_change_taken_as_resolved": "12%"}, "Young's modulus": {"bar": "missed, with an error in a change of 21% (23% among films), against a bar of 11% and 64% for predicting no change", "least_change_taken_as_resolved": "26%"}, "refractive index": {"bar": "missed, with an error in a change of 4.1% among films, against a bar of 3.5% and 19% for predicting no change", "least_change_taken_as_resolved": "7%"}, "dielectric constant κ": {"bar": "missed, with an error in a change of 37% (45% among films), against a bar of 15% and 90% for predicting no change", "least_change_taken_as_resolved": "57%"}, "Tauc gap": {"bar": "missed, with an error in a change of 23%, against a bar of 9% and 39% for predicting no change", "least_change_taken_as_resolved": "26%"}, "mean bond length": {"bar": "missed, with an error in a change of 2.7% among films, against a bar of 2% and 22% for predicting no change", "least_change_taken_as_resolved": "4%"}, "mean coordination number": {"bar": "missed, with an error in a change of 13% (15% among films), against a bar of 10% and 69% for predicting no change", "least_change_taken_as_resolved": "17%"}}}, "atoms_in_the_cell": {"Al": 2, "B": 10, "Ba": 2, "O": 62, "Si": 21}, "density_g_per_cm3": 2.386, "youngs_modulus_gpa": 47.585, "mean_coordination": 4.086, "mean_bond_length_angstrom": 1.749, "formation_energy_ev_per_atom": -2.914, "static_dielectric_constant": 4.501, "refractive_index": 1.486, "tauc_gap_ev": 7.558, "bulk_modulus_gpa": 30.182, "shear_modulus_gpa": 19.23, "electronic_dielectric_constant": 2.185, "hse06_gap_between_levels_at_gamma_ev": 6.673, "failures": [], "structure_from_the_learned_potential": {"cubic_cell_side_angstrom": 11.269, "positions_angstrom": {"Al": [[8.877, 9.516, 8.101], [4.154, 6.454, 3.132]], "B": [[9.185, 8.208, 0.839], [5.78, 4.611, 4.576], [4.171, 7.579, 8.897], [4.362, 4.666, 1.167], [1.981, 1.61, 4.0], [4.692, 3.609, 6.461], [7.73, 1.556, 8.433], [10.736, 5.161, 8.386], [1.952, 10.339, 1.439], [2.499, 2.465, 6.188]], "Ba": [[6.022, 7.721, 0.336], [5.351, 10.697, 6.772]], "O": [[4.753, 5.448, 4.403], [4.523, 4.606, 7.376], [9.366, 10.968, 8.786], [8.685, 7.69, 2.017], [2.589, 10.296, 0.188], [4.266, 10.094, 4.374], [2.037, 5.258, 7.046], [10.366, 1.981, 6.599], [3.949, 8.424, 10.143], [8.641, 2.012, 9.346], [8.925, 7.428, 11.015], [0.814, 6.403, 5.048], [6.903, 4.621, 3.76], [0.004, 1.451, 9.05], [3.29, 6.457, 8.982], [11.087, 3.866, 8.33], [1.647, 2.249, 7.207], [6.897, 7.562, 6.498], [2.455, 6.762, 3.02], [8.871, 2.95, 2.871], [5.113, 7.917, 3.005], [6.634, 0.774, 8.801], [1.891, 0.353, 4.468], [1.553, 8.839, 4.363], [7.211, 9.062, 8.621], [3.791, 3.806, 2.081], [1.391, 7.884, 7.151], [9.937, 8.283, 8.701], [7.077, 1.132, 2.56], [4.744, 5.877, 1.565], [2.69, 10.077, 6.178], [5.804, 10.197, 2.147], [4.414, 10.915, 9.585], [4.49, 1.279, 2.049], [11.052, 7.446, 2.982], [8.616, 1.154, 4.734], [8.568, 9.613, 6.378], [5.729, 3.647, 5.573], [5.532, 7.09, 8.915], [10.829, 5.964, 7.28], [0.604, 10.63, 1.463], [2.666, 10.13, 2.549], [2.778, 3.906, 9.232], [10.299, 5.704, 9.564], [4.78, 2.217, 9.676], [6.705, 9.371, 4.571], [7.975, 6.525, 8.762], [2.012, 1.896, 2.652], [7.769, 1.833, 7.093], [8.782, 3.692, 5.379], [4.548, 4.31, 11.131], [9.359, 5.446, 3.377], [3.861, 2.494, 6.455], [2.091, 2.644, 4.887], [3.966, 8.424, 7.701], [2.142, 9.847, 8.807], [9.6, 0.326, 2.436], [8.809, 7.67, 4.599], [2.85, 2.314, 0.171], [9.655, 9.473, 0.752], [10.064, 0.651, 11.208], [6.128, 0.569, 0.137]], "Si": [[3.199, 9.865, 10.041], [1.206, 7.366, 3.802], [9.509, 7.05, 3.284], [10.33, 10.902, 1.158], [8.903, 2.182, 5.962], [5.484, 0.803, 9.951], [0.145, 2.406, 7.761], [0.968, 6.416, 6.633], [2.469, 9.054, 7.394], [3.68, 3.186, 10.34], [8.466, 4.195, 3.856], [9.865, 0.923, 9.639], [6.865, 7.544, 8.145], [5.439, 9.369, 3.522], [3.18, 5.092, 8.176], [8.576, 1.37, 3.12], [7.794, 8.532, 5.496], [9.36, 7.027, 9.472], [3.265, 2.303, 1.748], [2.554, 10.127, 4.321], [5.863, 0.503, 1.737]]}}, "structure_relaxed_by_dft": {"cubic_cell_side_angstrom": 11.2, "positions_angstrom": {"Al": [[8.831, 9.467, 8.094], [4.125, 6.402, 3.125]], "B": [[9.111, 8.18, 0.82], [5.773, 4.574, 4.533], [4.135, 7.509, 8.837], [4.303, 4.647, 1.138], [1.938, 1.611, 3.969], [4.709, 3.54, 6.404], [7.702, 1.602, 8.409], [10.7, 5.095, 8.361], [1.942, 10.272, 1.446], [2.526, 2.394, 6.154]], "Ba": [[6.003, 7.667, 0.335], [5.35, 10.616, 6.746]], "O": [[4.73, 5.399, 4.389], [4.504, 4.546, 7.303], [9.266, 10.916, 8.813], [8.584, 7.706, 2.012], [2.56, 10.245, 0.189], [4.262, 10.077, 4.356], [2.029, 5.214, 6.917], [10.33, 1.973, 6.575], [3.914, 8.35, 10.086], [8.613, 2.056, 9.327], [8.857, 7.356, 10.956], [0.711, 6.369, 4.972], [6.887, 4.616, 3.702], [0.036, 1.4, 9.024], [3.243, 6.396, 8.897], [11.102, 3.817, 8.309], [1.689, 2.143, 7.175], [6.841, 7.538, 6.445], [2.428, 6.69, 2.992], [8.835, 2.919, 2.837], [5.077, 7.864, 3.022], [6.62, 0.792, 8.761], [1.837, 0.352, 4.431], [1.554, 8.773, 4.342], [7.177, 8.977, 8.613], [3.733, 3.785, 2.052], [1.368, 7.82, 7.081], [9.9, 8.228, 8.665], [6.979, 1.148, 2.614], [4.717, 5.847, 1.552], [2.677, 10.025, 6.134], [5.766, 10.13, 2.104], [4.409, 10.831, 9.538], [4.405, 1.26, 2.037], [10.977, 7.457, 2.894], [8.558, 1.16, 4.742], [8.516, 9.582, 6.375], [5.746, 3.589, 5.512], [5.495, 7.011, 8.861], [10.745, 5.893, 7.242], [0.597, 10.563, 1.499], [2.677, 10.052, 2.541], [2.709, 3.857, 9.116], [10.261, 5.644, 9.537], [4.729, 2.209, 9.595], [6.7, 9.347, 4.519], [7.948, 6.447, 8.675], [1.925, 1.903, 2.621], [7.734, 1.907, 7.078], [8.78, 3.712, 5.33], [4.45, 4.313, 11.022], [9.325, 5.436, 3.296], [3.897, 2.406, 6.403], [2.105, 2.634, 4.865], [3.94, 8.365, 7.641], [2.113, 9.782, 8.753], [9.491, 0.268, 2.465], [8.792, 7.634, 4.588], [2.78, 2.291, 0.142], [9.6, 9.429, 0.697], [10.006, 0.713, 0.008], [6.105, 0.624, 0.15]], "Si": [[3.176, 9.797, 9.985], [1.179, 7.326, 3.746], [9.449, 7.043, 3.24], [10.262, 10.84, 1.18], [8.869, 2.21, 5.944], [5.456, 0.814, 9.889], [0.197, 2.353, 7.736], [0.928, 6.359, 6.552], [2.439, 8.992, 7.338], [3.607, 3.164, 10.241], [8.448, 4.184, 3.8], [9.81, 0.947, 9.633], [6.822, 7.471, 8.092], [5.414, 9.326, 3.497], [3.147, 5.041, 8.072], [8.501, 1.352, 3.129], [7.765, 8.506, 5.464], [9.314, 6.96, 9.417], [3.186, 2.291, 1.721], [2.54, 10.075, 4.308], [5.799, 0.519, 1.738]]}}, "run_times": ["melt and quench on the learned potential PET-MAD-S 1.6, 6 runs (97 to 103 atoms): 4,798 to 6,744 s each on 4 vCPUs (AMD EPYC).", "r²SCAN+rVV10 relaxation in VASP, 6 runs (97 to 103 atoms): 221 to 940 s each on 16 vCPUs (AMD EPYC, Intel Xeon).", "r²SCAN response to a field in VASP, 4 runs (97 to 103 atoms): 911 to 1,938 s each on 16 vCPUs (AMD EPYC, Intel Xeon).", "r²SCAN response to a field in VASP (again, by damped steps, as the Born charges had missed their sum rule), 2 runs (97 to 102 atoms): 969 to 1,931 s each on 16 vCPUs (AMD EPYC, Intel Xeon).", "r²SCAN+rVV10 force constants in VASP, 4 runs (97 to 103 atoms): 334 to 624 s each on 16 vCPUs (AMD EPYC, Intel Xeon).", "r²SCAN+rVV10 elastic constants in VASP, 6 runs (97 to 103 atoms): 726 to 1,153 s each on 16 vCPUs (AMD EPYC, Intel Xeon).", "HSE06 levels in VASP, 4 runs (97 to 103 atoms): 145 to 246 s each on 16 vCPUs (AMD EPYC, Intel Xeon).", "r²SCAN optical spectrum in VASP, 4 runs (97 to 103 atoms): 414 to 450 s each on 16 vCPUs (AMD EPYC, Intel Xeon)."]}